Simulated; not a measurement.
{"formula": "CoVS2", "space_group": "Pnma", "property": "relaxed structure and formation energy", "method": {"name": "r²SCAN", "program": "dft", "known_error": "On magnetic metals in our tests, it missed measured formation enthalpies by 0.08 eV per atom and volumes by 2% on average. Its competing phases and elements may have used any of our builds. Put on one zero, their energies agreed within 0.13 meV per atom in nine of ten, but about one magnetic run in fifty ended in another state."}, "notes": ["A learned potential took the relaxation's first steps, and DFT finished it. No distortion of lower symmetry was looked for, except any that an order of spins or orbitals brings, so the crystal may be unstable against one.", "The hull is built from a list of measured and predicted phases of these elements, in the same method. Most of those were relaxed by a learned potential and then loosely by DFT, which in a few left the potential's cell as it was.", "In our tests the cohesive energies of 22 transition metals missed by 0.4 eV per atom on average, and a compound carries its elements' errors in proportion.", "The states at the Fermi level are averaged over about 0.1 eV.", "A label such as S1 counts that element's sites, in the structure's order.", "Our list of phases has no other structure of this formula, so none was compared.", "Without a U, r²SCAN can turn an insulating sulfide or selenide with moments into a metal, as r²SCAN did GaV₄S₈ in our tests, though most such metals had no gap in HSE06 either.", "r²SCAN can give a metal moments that are too large, or that the real one lacks, and can choose the wrong order.", "r²SCAN puts the magnetic metals Cr, Fe and Co too low in energy beside many of their compounds, so this crystal's energy above the hull may be too high."], "structure": {"cell": {"a": 5.848, "b": 3.311, "c": 12.701}, "sites": [["Co", "4c", 0.1207, 0.25, 0.1413], ["V", "4c", 0.2482, 0.25, 0.9347], ["S", "4c", 0.1674, 0.25, 0.5745], ["S", "4c", 0.2701, 0.25, 0.3064]], "relaxed_in": "r²SCAN", "before_relaxation": {"source": "a calculated one from the Alexandria database", "space_group": "Pnma", "cell": {"a": 5.588, "b": 3.181, "c": 12.616}, "sites": [["Co", "4c", 0.1404, 0.25, 0.1417], ["V", "4c", 0.2058, 0.25, 0.9377], ["S", "4c", 0.1527, 0.25, 0.5721], ["S", "4c", 0.2792, 0.25, 0.3054]]}}, "values": {"formation_energy_eV_per_atom": -0.758, "energy_above_hull_meV_per_atom": 172, "cohesive_energy_eV_per_atom": 4.59, "band_gap_eV": 0.0, "states_at_fermi_level_per_eV_per_atom": 0.38, "unenhanced_sommerfeld_coefficient_mJ_per_K2_per_mol_of_atoms": 0.91, "density_g_per_cm3": 4.7, "volume_Å3_per_atom": 15.37, "magnetic_order": "ferrimagnetic", "kind_of_order_is_decided_in_this_method": true, "net_moment_μB_per_formula_unit": 0.03, "dimensions_of_bonding": 3, "is_polar": false, "nearest_neighbours_Å": {"Co–S": 2.16, "V–S": 2.33}, "neighbours": {"Co": "4 S (1 at 2.16, 2 at 2.24 and 1 at 2.27 Å) and 3 V (1 at 2.73 and 2 at 2.89 Å) [CoS₄, with angles of 95, 96, 98 and 130°]", "V": "5 S (2 at 2.33, 1 at 2.45 and 2 at 2.48 Å), 3 Co (1 at 2.73 and 2 at 2.89 Å) and 2 V at 3.31 Å", "S1": "2 Co at 2.24 Å and 3 V (1 at 2.45 and 2 at 2.48 Å)", "S2": "2 Co at 2.16 and 2.27 Å and 2 V at 2.33 Å"}, "shortest_distances_of_other_pairs_Å": {"Co–Co": 3.31}, "lowest_mixture_of_other_formulas": [{"formula": "V3S4", "space_group": "C2/m", "share_of_atoms": 0.583, "formation_energy_eV_per_atom": -1.304, "structure_is_from": "the Materials Project"}, {"formula": "CoS", "space_group": "F-43m", "share_of_atoms": 0.333, "formation_energy_eV_per_atom": -0.51, "structure_is_from": "our own calculations"}, {"formula": "Co", "share_of_atoms": 0.083}], "energy_above_that_mixture_meV_per_atom": 172}, "notes_on_the_results": {"notes": ["Through its 4 S, Co shares an edge with 1 V, and corners with 4 Co (Co–S–Co 96 to 131°) and 8 V. Through its 5 S, V shares edges with 1 Co and 4 V, and corners with 8 Co.", "The formation energy is relative to ferromagnetic fcc Co (lower in r²SCAN than its usual form), bcc V and orthorhombic S₈."]}, "run_times": {"relaxation_and_ground_state": ["The learned potential PET-OMat, first guess at the structure, which DFT may not use (16 atoms): 13 s on 4 vCPUs (AMD EPYC).", "r²SCAN single point (16 atoms, 40 k-points, spin-polarised): 3.3 min on 4 vCPUs (AMD EPYC).", "r²SCAN relaxation, 3 runs: from 14 s (16 atoms, 160 k-points, 9 steps) to 69 s (32 atoms, 80 k-points, spin-polarised, 10 steps) on 16 vCPUs (AMD EPYC), summing to 2.0 min.", "r²SCAN single point (16 atoms, 140 k-points, light settings): 45 s on 4 vCPUs (Intel Xeon).", "r²SCAN single point, 62 runs (spin-polarised): from 5 s to 79 s (both of those: 16 atoms, 140 k-points, light settings) on 16 vCPUs (AMD EPYC), summing to 21 min.", "r²SCAN single point with band energies (16 atoms, 360 k-points, bands at 187 k-points, spin-polarised): 30 s on 16 vCPUs (AMD EPYC).", "Together these used 6.6 vCPU-hours."]}}